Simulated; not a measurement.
{"formula": "InTa5S8", "space_group": "C2/m", "property": "relaxed structure and formation energy", "method": {"name": "r²SCAN", "program": "dft", "known_error": "On compounds other than oxides and halides in our tests, it missed measured formation enthalpies by 0.06 eV per atom and volumes by 1.6% on average. Its competing phases and elements may have used any of our builds. Put on one zero, their energies agreed within 0.13 meV per atom in nine of ten, but about one magnetic run in fifty ended in another state."}, "notes": ["A learned potential took the relaxation's first steps, and DFT finished it. No distortion of lower symmetry was looked for, except any that an order of spins or orbitals brings, so the crystal may be unstable against one.", "The values with spin–orbit coupling rest on a further run, with no atom moved. All the others leave it out.", "The hull is built from a list of measured and predicted phases of these elements, in the same method. Most of those were relaxed by a learned potential and then loosely by DFT, which in a few left the potential's cell as it was.", "In our tests the cohesive energies of 22 transition metals missed by 0.4 eV per atom on average, and a compound carries its elements' errors in proportion.", "The states at the Fermi level are averaged over about 0.1 eV.", "A label such as Ta1 counts that element's sites, in the structure's order.", "The formation energy is relative to tetragonal In, bcc Ta and orthorhombic S₈.", "Our list of phases has no other structure of this formula, so none was compared."], "structure": {"cell": {"a": 17.757, "b": 3.331, "c": 9.334, "beta": 106.26}, "sites": [["In", "2a", 0, 0, 0], ["Ta", "2d", 0, 0.5, 0.5], ["Ta", "4i", 0.1805, 0, 0.5006], ["Ta", "4i", 0.2121, 0, 0.8726], ["S", "4i", 0.083, 0, 0.6645], ["S", "4i", 0.2506, 0, 0.3086], ["S", "4i", 0.3517, 0, 0.0066], ["S", "4i", 0.4121, 0, 0.664]], "relaxed_in": "r²SCAN", "before_relaxation": {"source": "a calculated one from the Alexandria database", "space_group": "C2/m", "cell": {"a": 17.754, "b": 3.287, "c": 9.375, "beta": 105.54}, "sites": [["In", "2a", 0, 0, 0], ["Ta", "2d", 0, 0.5, 0.5], ["Ta", "4i", 0.1733, 0, 0.4968], ["Ta", "4i", 0.2115, 0, 0.8693], ["S", "4i", 0.0826, 0, 0.6689], ["S", "4i", 0.2504, 0, 0.3122], ["S", "4i", 0.3509, 0, 0.0027], ["S", "4i", 0.414, 0, 0.6713]]}}, "values": {"formation_energy_eV_per_atom": -1.065, "energy_above_hull_meV_per_atom": 91, "cohesive_energy_eV_per_atom": 5.77, "band_gap_eV": 0.0, "states_at_fermi_level_per_eV_per_atom": 0.43, "unenhanced_sommerfeld_coefficient_mJ_per_K2_per_mol_of_atoms": 1.01, "density_g_per_cm3": 7.99, "volume_Å3_per_atom": 18.93, "magnetic_order": "none", "formation_energy_with_spin_orbit_eV_per_atom": -1.059, "band_gap_with_spin_orbit_eV": 0.0, "states_at_fermi_level_with_spin_orbit_per_eV_per_atom": 0.45, "dimensions_of_bonding": 3, "is_polar": false, "nearest_neighbours_Å": {"Ta–S": 2.44, "In–S": 3.13}, "neighbours": {"In": "8 S (4 at 3.13 and 4 at 3.51 Å) and 2 In at 3.33 Å [2 more S at 3.82 Å]", "Ta1": "6 S (4 at 2.46 and 2 at 2.47 Å) and 2 Ta at 3.33 Å [TaS₆ octahedron, angles 85 to 95°]", "Ta2": "6 S at 2.45 to 2.61 Å and 5 Ta (2 at 2.98, 2 at 3.33 and 1 at 3.36 Å) [TaS₆ octahedron, angles 82 to 106°]", "Ta3": "6 S at 2.44 to 2.59 Å and 5 Ta (2 at 2.91, 2 at 3.33 and 1 at 3.36 Å) [TaS₆ octahedron, angles 80 to 107°]", "S1": "4 Ta (2 at 2.46, 1 at 2.56 and 1 at 2.61 Å)", "S2": "5 Ta (1 at 2.45, 2 at 2.49 and 2 at 2.59 Å)", "S3": "3 Ta (1 at 2.44 and 2 at 2.46 Å) and 2 In at 3.13 Å", "S4": "3 Ta (1 at 2.47 and 2 at 2.53 Å) and 2 In at 3.51 Å"}, "lowest_mixture_of_other_formulas": [{"formula": "Ta2S3", "space_group": "P6_322", "share_of_atoms": 0.714, "formation_energy_eV_per_atom": -1.215, "structure_is_by_analogy": true}, {"formula": "InTaS2", "space_group": "P-6m2", "share_of_atoms": 0.286, "formation_energy_eV_per_atom": -1.008, "structure_is_from": "the Materials Project"}], "energy_above_that_mixture_meV_per_atom": 91}, "notes_on_the_results": {"notes": ["Through its 8 S, In shares faces with 2 In, edges with 4 Ta, and corners with 16 Ta. Through its 6 S, Ta1 shares edges with 6 Ta, and corners with 4 In and 4 Ta (Ta–S–Ta 137°). Through its 6 S, Ta2 shares a face with 1 Ta, edges with 1 In and 6 Ta, and corners with 2 In and 4 Ta (Ta–S–Ta 137 to 139°). Through its 6 S, Ta3 shares a face with 1 Ta, edges with 1 In and 4 Ta, and corners with 4 In and 6 Ta (Ta–S–Ta 137 to 139°).", "No lower state came from starting with parallel or opposed spins. The first, coarse run had moments, which died in the relaxation."]}, "run_times": {"relaxation_and_ground_state": ["The learned potential PET-MAD, first guess at the structure, which DFT may not use (14 atoms): 13 s on 4 vCPUs (AMD EPYC).", "r²SCAN single point, 4 runs (14 atoms): from 9 s to 24 s (both of those: 144 k-points, light settings) on 4 vCPUs (Intel Xeon), summing to 58 s.", "r²SCAN single point, 9 runs (light settings): from 6 s (14 atoms, 160 k-points) to 53 s (28 atoms, 72 k-points, spin-polarised) on 16 vCPUs, summing to 3.4 min.", "r²SCAN relaxation, 3 runs (14 atoms): from 20 s (400 k-points, 6 steps) to 86 s (180 k-points, spin-polarised, 9 steps) on 16 vCPUs, summing to 2.9 min.", "r²SCAN single point with band energies (14 atoms, 192 k-points, bands at 268 k-points): 32 s on 16 vCPUs (Intel Xeon).", "r²SCAN single point with density of states (14 atoms, 81 k-points, 648-point k-mesh for the density of states): 6 s on 16 vCPUs (AMD EPYC).", "r²SCAN+SOC single point with density of states (14 atoms, 81 k-points, 648-point k-mesh for the density of states): 67 s on 16 vCPUs (Intel Xeon).", "Together these used 2.2 vCPU-hours."]}}